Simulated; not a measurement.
{"property": "adsorption energy", "adsorbate": "NO", "adsorbate_name": "nitric oxide", "adsorbate_formula": "NO", "surface": "α-quartz SiO₂(0001) with 9.7 geminal silanols per nm²", "series": ["Adsorption of light diatomic gases on α-quartz SiO₂(0001) with 9.7 geminal silanols per nm², changing the molecule", "Adsorption of NO on hydroxylated SiO₂, changing its form and face"], "definition": "The energy of the slab with one adsorbate, less those of the relaxed clean slab and the free adsorbate, so that a negative one means binding. It has no zero-point, thermal or spin–orbit term.", "method": "Plane-wave PAW DFT, with a dipole correction and Gaussian smearing of 0.01 eV, extrapolated to none. r²SCAN+rVV10 relaxed the slabs at a cutoff of 570 eV with the Γ point. rev-vdW-DF2, RPBE-D3, HSE06-D3 and ωB97M-V are self-consistent single points on those structures, at 510 eV (570 for ωB97M-V). D3 is the dftd3 library's, with zero damping for RPBE and Becke–Johnson damping for HSE06. The free adsorbate is in a box, at Γ. The DFT code's cutoffs are the middle of a smooth edge, and its single points have its search for lower electronic states. Its runs with the adsorbate are spin-polarised, with the total moment held.", "slab": "The slab was cut from the bulk crystal, with five planes of Si. Its lowest layers are held at the bulk's places, and their cut bonds are capped with OH. Its top was annealed with the learned potential PET-MAD-S 1.6, and r²SCAN+rVV10 then chose among several forms. Its cell has 35 Si, 84 O and 28 H, and one adsorbate on one side, which is 0.70 per nm².", "search": "The learned potential PET-MAD with D3 proposed poses from 80 starts and 24 further moves. DFT took a few steps in 11 trials, and went on to relax 5. The search was for the whole molecule, and didn't look for its reactions, whose products may lie much lower. Starts were put in contact, so a barrier may lie between the gas and a structure here.", "known_errors": "Against 14 measured energies of small molecules on hydroxylated silica, r²SCAN+rVV10 failed our check. It missed them by 0.51 eV on average (95% of their mean), mostly binding too strongly, and changes between like cases by 0.30 eV (326%). The other methods' errors in the energies were 83% in rev-vdW-DF2, 78% in RPBE-D3, 101% in HSE06-D3 and 93% in ωB97M-V. All but one of those cases set a powder against the best site of a small patch of glass, which has deep hollows and strained Si. They leave out additions across a Si–O bond, by a rule made after the first results. On quartz, the one crystal, r²SCAN+rVV10's error was 5%. None of those adsorbates was a radical or a reactive fragment. In 76 adsorptions of molecules on silicon and, less often, its oxide and nitride, mostly weak ones, the mean differences from our values corrected to CCSD(T) were 8% (0.05 eV) for r²SCAN+rVV10, 10% for rev-vdW-DF2, 12% for ωB97M-V, 15% for RPBE-D3 and 17% for HSE06-D3. In 70 random cases, two searches that were at least as thorough as this one differed by over 0.05 eV in five (by up to 1.2 eV, or about 50%), and in a sixth only one of them found a minimum with the molecule whole. So a lower structure is missed in a few per cent or more. In 25 cases, 1.3 to 2 times the area moved the energy by 0.02 eV on average (1%), and 0.19 at most. In 27 cases on nine crystalline faces, a slab half as thick again moved it by 0.01 eV on average (1%) and 0.08 at most, but on rutile TiO₂(110) the thickness moved it by up to 0.3 eV (12%).", "adsorption_energy_eV": {"r²SCAN+rVV10": -0.18, "rev-vdW-DF2": -0.13, "RPBE-D3": -0.13, "HSE06-D3": -0.14, "ωB97M-V": -0.16}, "agreement": "The 5 functionals agree on the sign. They span 0.05 eV, or 28% of r²SCAN+rVV10's value.", "in_r²SCAN+rVV10": {"geometry": {"about": "A bond here is a distance within 0.4 Å of the sum of two covalent radii, or 0.3 Å with H.", "binding": "No atom of it is within bonding distance of the surface, and it has no ordinary hydrogen bond.", "pair_that_comes_nearest_to_a_bond_ang": {"adsorbate N to surface Si": 3.46}, "height_of_its_lowest_N_over_the_outermost_O_ang": 1.74, "its_most_changed_bonds_free_and_adsorbed_ang": {"N–O": [[1.146, 1.145]]}, "largest_move_in_the_slab_but_for_H_ang": {"O": 0.03}, "shortest_distance_to_its_periodic_images_ang": 12.09}, "parts_of_the_energy_eV": {"straining_the_slab": 0.0, "straining_the_adsorbate": 0.0, "joining_the_two_in_those_shapes": -0.18}, "rVV10's_term_within_the_whole_eV": -0.09, "bader_charges_e": {"net_on_the_adsorbate's_atoms": 0.0}, "dipole_of_the_free_adsorbate_debye": 0.18, "shift_of_the_vacuum_level_on_adsorption_eV": -0.04, "moments_muB": {"free_adsorbate": 1.0, "clean_slab": 0.0, "slab_with_the_adsorbate": 1.0, "of_which_on_the_adsorbate_by_hirshfeld": 0.97}, "vibrations": {"about": "Harmonic and unscaled. The slab is fixed. Modes against the surface are rough, and those under 100 cm⁻¹ aren't listed.", "free_per_cm": [1957], "adsorbed_per_cm": [1959], "change_of_zero_point_energy_on_adsorption_eV": 0.02}, "structure": {"about": "In Å, from the slab's nearest atom, with z along the outward normal.", "cell_ang": [[12.878, 0.0, 0.0], [-6.439, 11.153, 0.0], [0.0, 0.0, 26.0]], "adsorbate": ["N -2.28 0.38 1.72", "O -2.60 1.13 2.52"], "nearest_atoms_of_the_slab": ["H 0.00 0.00 0.00", "H -2.20 2.82 0.11", "H -1.27 -1.94 0.13", "H -4.59 1.59 -0.02", "O -4.92 -0.17 0.11", "O -2.75 -0.18 -1.41", "O -1.25 3.03 0.10", "O -0.32 -1.75 0.11", "O 0.41 0.87 -0.18", "O -4.19 2.46 -0.19", "Si -4.00 -1.08 -0.91", "O -3.27 -2.33 -0.20", "Si -0.33 2.12 -0.90"]}}, "orbital_levels_from_the_vacuum_eV": {"about": "A thin slab's edges differ from a thick crystal's, and may be those of either face. An empty level within 1.2 eV of the vacuum is left out.", "r²SCAN+rVV10": {"clean_slab_over_the_whole_zone": {"highest_filled": -8.37, "lowest_empty": -1.91}, "free_adsorbate": {"highest_filled": -4.91, "lowest_empty": -3.91}, "with_the_adsorbate_on_the_mesh": {"highest_filled": -5.14, "lowest_empty": -4.14, "shares_of_those_on_the_adsorbate": [0.98, 0.97]}}, "HSE06": {"clean_slab_over_the_whole_zone": {"highest_filled": -9.29, "lowest_empty": -1.64}, "free_adsorbate": {"highest_filled": -5.95, "lowest_empty": -3.13}, "with_the_adsorbate_on_the_mesh": {"highest_filled": -6.14, "lowest_empty": -3.31, "shares_of_those_on_the_adsorbate": [0.98, 0.96]}}}, "runs_below": "They are those on the slab with its adsorbate, and any that ran out of memory. The references' had like inputs, and are left out with their warnings. The first steps were stopped after six on purpose, which the DFT code can call a failure.", "run_times": ["search for poses with the learned potential PET-MAD-S 1.6.0 and D3 (149 atoms): 1,768 s on 16 vCPUs (AMD EPYC).", "r²SCAN+rVV10 first steps from several poses in the DFT code, 3 runs (149 atoms): 491 to 1,083 s each on 8 vCPUs (AMD EPYC).", "r²SCAN+rVV10 relaxation, 4 runs (149 atoms): 280 to 896 s each on 8 vCPUs (AMD EPYC).", "r²SCAN+rVV10 forces at displaced structures, for vibrations, in the DFT code (149 atoms): 1,082 s on 8 vCPUs (AMD EPYC).", "r²SCAN+rVV10 single point, 2 runs (149 atoms): 381 to 557 s each on 8 vCPUs (AMD EPYC).", "rev-vdW-DF2 and RPBE single points (149 atoms): 395 s on 8 vCPUs (AMD EPYC).", "HSE06 single point (149 atoms): 40 s on one H200.", "ωB97M-V single point (149 atoms): 112 s on one H200."]}